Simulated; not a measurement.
{"formula": "NiCr2O6", "space_group": "P-1", "property": "magnetic ground state among collinear orders", "method": {"name": "r²SCAN+U (U = 2.4 eV on Ni and 1 eV on Cr)", "program": "dft", "known_error": "On oxides and halides with a U in our tests, it told rightly whether a magnet has a net moment or is an antiferromagnet in 158 of 184, missed measured ordered moments by 0.3 μB on average, and gave an order to 10 of 11 that really have none. Its competing phases and elements may have used any of our builds. Put on one zero, their energies agreed within 0.13 meV per atom in nine of ten, but about one magnetic run in fifty ended in another state."}, "notes": ["The moments are spins alone, and a site's is that within a sphere whose radius is about 0.4 of its atom's shortest bond.", "A label such as Ni1 counts that element's sites, in the structure's order.", "In our tests on oxides, the gap in r²SCAN with a U missed measured ones by 0.5 eV on average, and was about as often too wide as too narrow."], "caution": "Some of these results are doubtful; see the notes after them.", "structure": {"cell": {"a": 5.022, "b": 7.146, "c": 9.088, "alpha": 102.76, "beta": 90.58, "gamma": 98.18}, "sites": [["Ni", "1a", 0, 0, 0], ["Ni", "2i", 0.0502, 0.9748, 0.6603], ["Cr", "2i", 0.153, 0.432, 0.2378], ["Cr", "2i", 0.4791, 0.294, 0.5215], ["Cr", "2i", 0.5015, 0.2907, 0.9088], ["O", "2i", 0.1215, 0.1799, 0.1997], ["O", "2i", 0.172, 0.1529, 0.5297], ["O", "2i", 0.1383, 0.5137, 0.7582], ["O", "2i", 0.204, 0.1367, 0.8534], ["O", "2i", 0.3054, 0.4533, 0.4256], ["O", "2i", 0.3205, 0.4438, 0.0623], ["O", "2i", 0.3039, 0.8281, 0.0238], ["O", "2i", 0.3551, 0.8311, 0.6002], ["O", "2i", 0.3872, 0.7015, 0.2857]], "relaxed_in": "r²SCAN+U (U = 2.4 eV on Ni and 1 eV on Cr)", "starting_structure": "a guess, made by putting other elements into another crystal's structure, and relaxing or resizing it with learned potentials"}, "values": {"magnetic_order": "antiferromagnetic", "kind_of_order_is_decided_in_this_method": true, "net_moment_μB_per_formula_unit": 0.0, "site_moments_μB": {"Ni1": [1.63, -1.63], "Ni2": [1.6, -1.6], "Cr1": [0.77, -0.77], "Cr2": [0.83, -0.83], "Cr3": [0.82, -0.82], "O3": [0.13, -0.13], "O5": [0.03, -0.03], "O6": [0.03, -0.03], "O7": [0.11, -0.11], "O8": [0.1, -0.1]}, "list_of_orders": [{"order": "the ground state's order (spins opposed in none of the Cr1–Cr3 pairs at 2.99 Å, none of the Cr2–Cr2 pairs at 3.03 Å, all of the Cr2–Ni2 pairs at 3.24 Å, all at 3.38 Å, all of the Cr3–Ni2 pairs at 3.42 Å, none of the Cr1–Cr2 pairs at 3.44 Å and none of the Cr2–Ni2 pairs at 3.47 Å)", "energy_meV_per_magnetic_atom": -70}, {"order": "spins opposed in all of the Cr1–Cr3 pairs at 2.99 Å, all of the Cr2–Cr2 pairs at 3.03 Å, all of the Cr2–Ni2 pairs at 3.24 Å, all at 3.38 Å, all of the Cr3–Ni2 pairs at 3.42 Å, none of the Cr1–Cr2 pairs at 3.44 Å and none of the Cr2–Ni2 pairs at 3.47 Å", "energy_meV_per_magnetic_atom": -65}, {"order": "Cr opposed to Ni (spins opposed in none of the Cr1–Cr3 pairs at 2.99 Å, none of the Cr2–Cr2 pairs at 3.03 Å, all of the Cr2–Ni2 pairs at 3.24 Å, all at 3.38 Å, all of the Cr3–Ni2 pairs at 3.42 Å, none of the Cr1–Cr2 pairs at 3.44 Å and all of the Cr2–Ni2 pairs at 3.47 Å)", "energy_meV_per_magnetic_atom": -60}, {"order": "spins opposed in all of the Cr1–Cr3 pairs at 2.99 Å, none of the Cr2–Cr2 pairs at 3.03 Å, all of the Cr2–Ni2 pairs at 3.24 Å, all at 3.38 Å, none of the Cr3–Ni2 pairs at 3.42 Å, none of the Cr1–Cr2 pairs at 3.44 Å and all of the Cr2–Ni2 pairs at 3.47 Å", "energy_meV_per_magnetic_atom": -23}, {"order": "parallel spins", "energy_meV_per_magnetic_atom": 0}]}, "ground_state": {"method": "r²SCAN+U", "program": "dft", "energy_above_hull_meV_per_atom": 108}, "notes_on_the_results": {"notes": ["By their coarse meshes of k-points, the list's energies can be several meV off.", "Spins are parallel out to 3.09 Å, and opposed in all of the Cr2–Ni2 pairs at 3.25 Å and in all of the Cr3–Ni1 pairs at 3.27 Å. The pairs that O bridges at over 140° are Cr–O–Ni at 3.46 Å (152°) and 3.67 Å (163°), all parallel; and Cr–O–Cr at 3.51 Å (141°) and 3.53 Å (142°), all parallel.", "This is the lowest state found from 70 collinear starts. The list's distances and energies, per Ni or Cr atom, are from rougher runs with fewer k-points, on the structure relaxed from parallel spins. With the two compared states relaxed and with the full k-points, this state lies 74 meV per Ni or Cr atom below parallel spins. The list leaves out further states, from −56 up.", "The electrons with a U may settle in several states, and this is the lowest that a search found in this cell."]}}